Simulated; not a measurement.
{"fragment": "Al(CH2CHCH2)(N(CH3)2)", "formula": "AlC5H11N", "face": "IrAl(110)", "about": "Part of a network of reactions for the thermal atomic layer deposition of IrAl on itself. The slab was cut from the crystal at rev-vdW-DF2's lattice (a = 3.006 Å), and is 6.5 Å thick, with its lowest 50% of atoms held and Al and Ir outermost. In rev-vdW-DF2 it had the lowest surface energy, by only 1 to 3%, of 8 endings of 5 low-index faces that aren't polar, each in its smallest cell, at chemical potentials midway between those of the film's equilibria with its two neighbouring solids. In rev-vdW-DF2's tests of this slab with Cl, CO and an adatom, a finer k-mesh than the energies' moved an energy of adsorption by up to 0.04 eV (2.2%), a wider cell (where the site was the same) by 0.02 eV (1.0%), and more held layers by 0.08 eV (4.1%), where the percentages are of those energies' mean size.", "method": "Plane-wave PAW DFT. rev-vdW-DF2 made the structures and vibrations, from starts that learned potentials proposed, and r²SCAN+rVV10, optB88-vdW and RPBE are single points on those structures. optB88-vdW is close kin to rev-vdW-DF2, so their agreement shows little, and RPBE has no dispersion, so it binds large fragments too weakly. A star marks what is adsorbed. Each fragment is alone in its cell on a clean face, where a film that grows is crowded and rough. Energies are electronic, with no zero-point energy unless they say so. The slab is Al32Ir32, with its lowest 32 atoms held, in a cell of 1.02 nm² by 25 Å, with a dipole correction. Its k-mesh is 2×2 shifted for structures and 3×3 for energies, which are extrapolated from a Gaussian smearing of 0.2 eV. Each energy had a search for lower electronic states. rev-vdW-DF2's also tested for a magnet, and the other methods have spin only where it found one. Free molecules and solids were relaxed in rev-vdW-DF2 too, in cells and meshes of their own, and each method has one cutoff for them and the slab. Atoms count as bonded within 1.22 times the sum of their covalent radii plus 0.1 Å, and hollows of different stacking aren't told apart. Wavenumbers are with the slab held still, so by the reduced mass the stretch of a bond to one of its atoms is too low, by up to about half where that atom is much the lighter.", "search": "The learned potential PET-MAD relaxed 112 starts, which were made by docking it at random sites. It then tried 96 changes to the lowest. Another learned potential relaxed 144 more starts. DFT relaxed 5 of the proposed structures.", "known_errors": ["Against 9 binding energies of H, O and small molecules on Ru, Rh and Ir, derived from measurements, the mean absolute error was 0.33 eV (29% of the mean size) in rev-vdW-DF2, 0.49 (43%) in r²SCAN+rVV10, 0.33 (29%) in optB88-vdW and 0.29 (25%) in RPBE. In rev-vdW-DF2, all of them were too strong. RPBE's error is mostly that of NH₃ and two alkanes, which it binds too weakly or not at all. In rev-vdW-DF2, 7 differences between them of over 0.2 eV (0.61 on average) were 25% off, and 100% had the right sign. So rev-vdW-DF2 missed our pass mark (0.2 eV and 25%, with differences under 50% off and 85% right in sign). Trends between faces are barely tested. No measured case had a halogen, a precursor or a large ligand, or was on Mo or a compound.", "In all 26 whole reactions that were checked against tabulated enthalpies (of metal halides, carbonyls and RuO₄), all four methods put the way from the gaseous precursor to the film too far uphill, by a mean 1.6 to 1.9 eV a molecule (47% to 57% of the mean size). Their spread doesn't show this error, and how it's shared among the steps is unknown.", "A random 75 early fragments were searched again, about three times as hard and from another seed. In rev-vdW-DF2 that found a state over 0.1 eV lower (3% of a mean formation energy) in 6 of them, by at most 0.8 eV. The larger ones among them had had about 50 to 65 starts on PET-MAD, where later ones have 112."], "first_starts_that_became_something_else_on_PET-MAD": {"Al(N(CH3)2)* + CH2CHCH2*": 3}, "formation_energy_eV": {"reaction": "Al(solid) + 5 CH4(g) + NH3(g) → Al(CH2CHCH2)(N(CH3)2)* + 6 H2(g)", "rev-vdW-DF2": 1.94, "r²SCAN+rVV10": 2.26, "optB88-vdW": 1.77, "RPBE": 4.15, "range": "2.38 eV, 94% of their mean size (0.49 eV without RPBE)", "signs": "agree"}, "in_rev-vdW-DF2": {"bonded": "Al to 2 Al and 2 Ir; C to 1 Ir (×2); N to 1 Al", "bonds_to_the_slab_Å": {"Al1–Ir(s)": [2.47, 2.58], "Al1–Al(s)": [2.71, 2.77], "C2–Ir(s)": [2.19], "C5–Ir(s)": [2.36], "N14–Al(s)": [2.12]}, "own_bonds_Å": {"C2–C5": 1.43, "Al1–C7": 2.07, "C5–C7": 1.52, "Al1–N14": 1.95, "C10–N14": 1.48, "N14–C15": 1.48}, "bader_charge_e": 0.43, "bader_charges_e": {"Al1": 2.12, "C2": -0.11, "C5": -0.11, "C7": -0.63, "C10": 0.29, "N14": -1.47, "C15": 0.29}, "work_function_eV": {"clean": 5.22, "with_it": 4.04}, "d_band_centre_of_the_bonded_atoms_when_clean_eV": -1.69, "largest_move_of_a_slab_atom_Å": 0.51, "wavenumbers_cm-1": "85 102 110 122 140 162 192 213 223 245 262 274 326 351 365 409 445 516 575 595 770 865 890 931 970 1019 1026 1045 1079 1100 1138 1160 1189 1206 1317 1365 1379 1405 1422 1429 1435 1446 1450 2872 2891 2895 2937 2941 2953 2956 2985 2988 2999 3077", "poses_and_their_eV_above_it_on_the_structures_mesh": [["Al to 2 Al and 2 Ir; C to 1 Ir (×2); N to 1 Al", 0.0], ["Al to 2 Al and 2 Ir; C to 1 Ir; N to 1 Al", 0.01], ["Al to 2 Al and 1 Ir; C to 1 Ir (×2); N to 1 Al", 0.18], ["Al to 1 Al and 2 Ir; C to 1 Ir (×2)", 0.22], ["Al to 1 Al and 2 Ir; C to 1 Ir (×2); N to 1 Ir", 0.24]], "structure_Å": "Al1 0.00 0.00 1.77; C2 -2.79 3.41 2.13; H3 -2.76 4.44 2.48; H4 -3.68 2.86 2.47; C5 -1.56 2.68 2.10; H6 -0.67 3.31 2.26; C7 -1.37 1.28 2.65; H8 -2.34 0.75 2.70; H9 -1.03 1.42 3.70; C10 1.03 -2.31 3.28; H11 0.20 -2.82 2.77; H12 0.71 -2.05 4.30; H13 1.88 -3.02 3.35; N14 1.42 -1.11 2.52; C15 2.48 -0.40 3.26; H16 2.75 0.54 2.75; H17 2.15 -0.15 4.29; H18 3.39 -1.02 3.33; Al(s) -1.63 0.88 -0.22; Al(s) 1.94 -1.53 0.51; Ir(s) -0.70 -1.53 -0.18; Ir(s) 1.07 0.94 -0.26; Ir(s) -2.40 3.29 -0.02"}, "run_times": ["a search for a fragment's poses with the learned potential PET-MAD (82 atoms): 541 s on 16 vCPUs (AMD EPYC).", "relaxations with a learned potential, and not DFT (82 atoms): 32 s on one shared H100.", "rev-vdW-DF2 relaxation of a slab, 6 runs (64 to 82 atoms): 18 to 246 s each on 16 vCPUs (AMD EPYC, Intel Xeon).", "rev-vdW-DF2 single point on a slab, with a search for lower electronic states, 4 runs (64 to 82 atoms): 13 to 887 s each on 16 vCPUs (AMD EPYC, Intel Xeon).", "r²SCAN+rVV10 single point on a slab, with a search for lower electronic states, 2 runs (64 to 82 atoms): 79 to 173 s each on 16 vCPUs (AMD EPYC).", "optB88-vdW single point on a slab, with a search for lower electronic states, 2 runs (64 to 82 atoms): 30 s each on 16 vCPUs (AMD EPYC).", "RPBE single point on a slab, with a search for lower electronic states, 2 runs (64 to 82 atoms): 19 to 102 s each on 16 vCPUs (AMD EPYC, Intel Xeon).", "rev-vdW-DF2 force constants of an adsorbate by finite differences in the DFT code, 3 runs (82 atoms): 353 to 853 s each on 16 vCPUs (AMD EPYC)."]}